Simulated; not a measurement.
{"formula": "Tl2Hg3Se4", "space_group": "C2/c", "property": "the gap and the moments in a hybrid functional", "method": {"name": "a hybrid functional, starting from the crystal as relaxed in r²SCAN+rVV10", "program": "dft", "settings": {"hybrid": "B3LYP"}, "run_in": "B3LYP", "as_run": ["The DFT code calculated the crystal as relaxed in r²SCAN+rVV10, with no atom moved, in B3LYP, which has 20% exact exchange at every range, with parameters fitted to molecules."], "in_general": "Bands and any moments are made self-consistent in the hybrid from the ground state's magnetic order, with atoms held and without spin–orbit coupling. The less a crystal screens, the more exact exchange it needs. In our tests against 125 nonmagnetic solids' measured gaps, HSE06 was mostly nearer where PBE0 gave under 5 eV, which averaged 0.5 too wide. PBE0 was nearer above. Beyond 6.5 eV both fell short. The DFT code gives the levels and the moments, and our own scripts find the band edges among them.", "caveats": ["Spin–orbit coupling, which is left out, may narrow this gap. In our tests on 202 insulators with thallium, pooled over methods from PBE and r²SCAN to hybrids and G₀W₀, it took 0.15 eV off the gap in the median, and up to 1.0."]}, "notes": ["The DFT code calculated the crystal as relaxed in r²SCAN+rVV10, with no atom moved, in B3LYP, which has 20% exact exchange at every range, with parameters fitted to molecules."], "values": {"band_gap_by_B3LYP_in_eV": 2.13}, "structure": {"cell": {"a": 12.01, "b": 6.972, "c": 13.282, "beta": 116.2}, "sites": [["Tl", "8f", 0.1661, 0.0861, 0.0472], ["Hg", "4e", 0, 0.1349, 0.25], ["Hg", "8f", 0.0572, 0.3802, 0.6528], ["Se", "8f", 0.0987, 0.3597, 0.4325], ["Se", "8f", 0.1839, 0.1026, 0.7624]], "relaxed_in": "r²SCAN+rVV10", "starting_structure": "a measured one from the Crystallography Open Database"}, "notes_on_the_results": {"notes": ["Band gap (B3LYP): 2.13 eV, indirect, from a point near k = (0.87, 0.32, −0.32) to Γ. The least direct gap is 2.22 eV, at Γ. Spin–orbit coupling, which is left out, may narrow this gap. In our tests on 202 insulators with thallium, pooled over methods from PBE and r²SCAN to hybrids and G₀W₀, it took 0.15 eV off the gap in the median, and up to 1.0. r²SCAN+rVV10's own gap is 1.35 eV, and its least direct gap is 1.42 eV. Here k is in the reciprocal axes of the conventional cell."]}, "run_times": {"this_calculation": ["B3LYP single point with band energies (18 atoms, 32 k-points, bands at 5 k-points): 54 s on 32 vCPUs (AMD EPYC)."]}}